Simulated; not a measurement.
{"formula": "Ca2FeWO6", "space_group": "P2_1/c", "property": "magnetic ordering temperature, exchange couplings and magnons", "method": {"name": "r²SCAN+U (U = 2.5 eV on Fe and 3 eV on W) fit to collinear orders' energies, with a classical Monte Carlo", "program": "The DFT code and UppASD 6.0.2", "known_error": "On oxides and fluorides with a U it was mostly too low, and came within a quarter of the measured ordering temperature for 7 of 9 in our first test but only 1 of 11 in a second, where it gave 0.1 to 2 times the measured one, and it was far too high for a ferromagnetic iodide."}, "notes": ["The couplings are from the energies of collinear orders, with the relaxed crystal held. 18 runs were made, in cells of up to 40 atoms. The k-meshes have 18 to 36 points.", "The magnons are from linear spin-wave theory without anisotropy.", "The Curie–Weiss temperature is much rougher than an ordering temperature, and can have the wrong sign where couplings compete.", "A coupling's neighbours are the number of such pairs that an atom of its first site has, on average.", "With the same couplings, quantum spins S would have mean-field and Curie–Weiss temperatures (S + 1)/S times as large as these classical ones.", "With a U the couplings and magnons may still be too strong. Classical spins order too low, which can hide that in the temperature.", "The values leave out spin–orbit coupling.", "The remaining notes are on the crystal's structure and ground state.", "In our tests on oxides, the gap in r²SCAN with a U missed measured ones by 0.5 eV on average, and was about as often too wide as too narrow.", "r²SCAN+U can choose the wrong magnetic order, or give one to a crystal that really has none."], "caution": "The crystal's structure or ground state is in some doubt; see the notes after the results.", "structure": {"cell": {"a": 5.445, "b": 5.675, "c": 9.448, "beta": 126.05}, "sites": [["Ca", "4e", 0.2629, 0.0599, 0.7473], ["Fe", "2a", 0, 0, 0], ["W", "2d", 0.5, 0, 0.5], ["O", "4e", 0.1588, 0.0317, 0.2576], ["O", "4e", 0.261, 0.6847, 0.0471], ["O", "4e", 0.3723, 0.2181, 0.0528]], "relaxed_in": "r²SCAN+U (U = 2.5 eV on Fe and 3 eV on W)", "starting_structure": "a calculated one from the Materials Project"}, "values": {"neel_temperature_K": 18, "mean_field_temperature_K": 25, "curie_weiss_temperature_K": -30, "model_keeps_the_order": true, "magnon_bandwidth_meV": 3.6, "fastest_magnon_speed_km_per_s": 2.4, "slowest_magnon_speed_km_per_s": 2.0, "mean_spins_with_what_they_induce_μB": {"Fe": 4.0}, "chief_couplings": [{"pair": "Fe–Fe", "distance_Å": 5.45, "neighbours": 4, "spins": "opposed", "J_meV": -0.37}, {"pair": "Fe–Fe", "distance_Å": 5.45, "neighbours": 2, "spins": "opposed", "J_meV": -0.18}, {"pair": "Fe–Fe", "distance_Å": 5.51, "neighbours": 4, "spins": "parallel", "J_meV": -0.2}, {"pair": "Fe–Fe", "distance_Å": 5.67, "neighbours": 2, "spins": "parallel", "J_meV": 0.07}, {"pair": "Fe–Fe", "distance_Å": 7.64, "neighbours": 2, "spins": "opposed", "J_meV": -0.85}, {"pair": "Fe–Fe", "distance_Å": 7.86, "neighbours": 2, "spins": "opposed", "J_meV": -1.83}, {"pair": "Fe–Fe", "distance_Å": 9.31, "neighbours": 2, "spins": "parallel", "J_meV": 0.0}]}, "ground_state": {"method": "r²SCAN+U", "program": "dft", "energy_above_hull_meV_per_atom": 0, "magnetic_order": "antiferromagnetic"}, "notes_on_the_results": {"notes": ["They are fitted to E = −Σ J e·e over pairs of unit vectors, so a positive J favours parallel spins. There are 7 couplings, out to 9.3 Å, which take in those of longer bonds. The fit has no separate term for one bond within that reach, at 7.86 Å, so its coupling is either missing or taken in by others. The fit misses the energies by 0.00 meV per spin, where those energies span 7.2 meV per spin.", "All of one atom's couplings add up to: Fe +6.56 meV. In such a sum each counts as positive where it favours this order. In the model, parallel spins lie 7.2 meV per spin above this order, with the structure held.", "In the model this order is stable against every small turn, so no spiral, canting or other order lies lower.", "The remaining notes are on the crystal's structure and ground state.", "The lowest calculated mixture of competing phases rests on the fitted energy of Fe, with which that metal's compounds are usually off by 0.1 eV for each of its atoms, and seldom by over 0.3. Alloys and other metal-rich compounds of Fe are left out in r²SCAN+U, and one of them might lower the mixture."]}, "run_times": {"this_property": ["r²SCAN+U single point, 17 runs (spin-polarised): from 11 s (20 atoms, 36 k-points) to 30 s (40 atoms, 3×3×3 k-mesh) on 16 vCPUs (AMD EPYC), summing to 6.1 min.", "r²SCAN+U single point (20 atoms, 36 k-points, spin-polarised): 14 s on 4 vCPUs (AMD EPYC).", "UppASD, classical Heisenberg Monte Carlo temperature scan with the model's ground state and spin waves (4 spins and 36 couplings per cell, supercells of some thousands of spins): 21 s on 16 vCPUs (AMD EPYC).", "Together these used 1.7 vCPU-hours."]}}